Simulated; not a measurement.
{"formula": "Au8Ga3", "space_group": "Cmmm", "property": "relaxed structure and formation energy", "method": {"name": "r²SCAN", "program": "dft", "known_error": "On alloys and other crystals with few anions or none in our tests, it missed measured formation enthalpies by 0.05 eV per atom and volumes by 1.5% on average. Its competing phases and elements may have used any of our builds. Put on one zero, their energies agreed within 0.13 meV per atom in nine of ten, but about one magnetic run in fifty ended in another state."}, "notes": ["The values with spin–orbit coupling rest on a further run, with no atom moved. All the others leave it out.", "The hull is built from a list of measured and predicted phases of these elements, in the same method. Most of those were relaxed by a learned potential and then loosely by DFT, which in a few left the potential's cell as it was.", "In our tests the cohesive energies of 22 transition metals missed by 0.4 eV per atom on average, and a compound carries its elements' errors in proportion.", "The states at the Fermi level are averaged over about 0.1 eV.", "A label such as Au1 counts that element's sites, in the structure's order.", "The formation energy is relative to fcc Au and α-Ga."], "values": {"formation_energy_eV_per_atom": -0.055, "energy_above_hull_meV_per_atom": 73, "cohesive_energy_eV_per_atom": 3.32, "band_gap_eV": 0.0, "states_at_fermi_level_per_eV_per_atom": 0.31, "unenhanced_sommerfeld_coefficient_mJ_per_K2_per_mol_of_atoms": 0.73, "density_g_per_cm3": 14.0, "volume_Å3_per_atom": 19.24, "magnetic_order": "none", "formation_energy_with_spin_orbit_eV_per_atom": -0.056, "band_gap_with_spin_orbit_eV": 0.0, "states_at_fermi_level_with_spin_orbit_per_eV_per_atom": 0.32, "dimensions_of_bonding": 3, "is_polar": false, "nearest_neighbours_Å": {"Au–Ga": 2.58}, "neighbours": {"Au1": "3 Ga (1 at 2.58 and 2 at 2.63 Å) and 5 Au (2 at 2.77, 1 at 2.90 and 2 at 2.97 Å)", "Au2": "3 Ga (1 at 2.62 and 2 at 2.67 Å) and 6 Au at 2.77 to 3.25 Å", "Ga1": "8 Au (4 at 2.58 and 4 at 2.62 Å) [cube]", "Ga2": "8 Au (4 at 2.63 and 4 at 2.67 Å) [cube]"}, "shortest_distances_of_other_pairs_Å": {"Ga–Ga": 3.87}, "lowest_mixture_of_other_formulas": [{"formula": "Au3Ga2", "space_group": "Pnma", "share_of_atoms": 0.682, "formation_energy_eV_per_atom": -0.187, "structure_is_from": "Alexandria"}, {"formula": "Au", "share_of_atoms": 0.318}], "energy_above_that_mixture_meV_per_atom": 73}, "structure": {"cell": {"a": 7.743, "b": 8.44, "c": 6.477}, "sites": [["Au", "8n", 0, 0.252, 0.2242], ["Au", "8o", 0.2666, 0, 0.2491], ["Ga", "2a", 0, 0, 0], ["Ga", "4f", 0.25, 0.25, 0.5]], "relaxed_in": "r²SCAN", "before_relaxation": {"source": "a calculated one from the Alexandria database", "space_group": "Cmmm", "cell": {"a": 7.091, "b": 8.948, "c": 6.869}, "sites": [["Au", "8n", 0, 0.2393, 0.2107], ["Au", "8o", 0.2864, 0, 0.2692], ["Ga", "2a", 0, 0, 0], ["Ga", "4f", 0.25, 0.25, 0.5]]}}, "notes_on_the_results": {"notes": ["DFT reaches this structure both by itself and after a learned potential has taken the relaxation's first steps. No distortion of lower symmetry was looked for, except any that an order of spins or orbitals brings, so the crystal may be unstable against one.", "Another structure of this formula, one built by analogy with a form of Au₈Al₃, in space group R-3c, lies 41 meV per atom below the crystal. That structure has a formation energy of −0.096 eV per atom and 17.1 Å³ per atom, and is listed with 44 atoms in its primitive cell. On its own mesh of k-points, that structure's gap is zero in r²SCAN.", "No lower state came from starting with parallel spins."]}, "run_times": {"relaxation_and_ground_state": ["The learned potential PET-MAD, first guess at the structure, which DFT may not use (11 atoms): 9 s on 4 vCPUs (AMD EPYC).", "r²SCAN single point, 6 runs (11 atoms): from 16 s (48 k-points, spin-polarised) to 46 s (432 k-points) on 4 vCPUs (Intel Xeon), summing to 2.6 min.", "r²SCAN relaxation, 3 runs (11 atoms): from 18 s (192 k-points, 6 steps) to 40 s (432 k-points, 11 steps) on 16 vCPUs (Intel Xeon), summing to 88 s.", "r²SCAN relaxation (11 atoms, 60 k-points, 5 steps): 17 s on 4 vCPUs (Intel Xeon).", "r²SCAN single point with band energies (11 atoms, 200 k-points, bands at 188 k-points): 24 s on 16 vCPUs (Intel Xeon).", "r²SCAN single point with density of states (11 atoms, 108 k-points, 864-point k-mesh for the density of states): 12 s on 16 vCPUs (Intel Xeon).", "r²SCAN+SOC single point with density of states (11 atoms, 108 k-points, 864-point k-mesh for the density of states): 61 s on 16 vCPUs (Intel Xeon).", "Together these used 62 vCPU-minutes."]}}